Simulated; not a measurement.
{"formula": "CeTiAsO2", "space_group": "Cmcm", "property": "magnetic ground state among collinear orders", "method": {"name": "r²SCAN", "program": "dft", "known_error": "On compounds of Ce, Yb and the actinides in our tests, it told rightly whether a magnet has a net moment or is an antiferromagnet in 29 of 41, and gave moments to 30 of 43 that have no magnetic order. Its competing phases and elements may have used any of our builds. Put on one zero, their energies agreed within 0.13 meV per atom in nine of ten, but about one magnetic run in fifty ended in another state."}, "notes": ["The moments are spins alone, and a site's is that within a sphere whose radius is about 0.4 of its atom's shortest bond.", "The polarisation is averaged over about 0.1 eV.", "r²SCAN leaves the 4f electron of trivalent Ce at the Fermi level, which can make an insulator a metal. A partly filled 4f shell has several states in r²SCAN, and a calculation can end in one that is up to 0.1 eV per atom above the lowest.", "Without a U, r²SCAN can turn an insulating oxide or halide with moments into a metal.", "r²SCAN can give a metal moments that are too large, or that the real one lacks, and can choose the wrong order.", "The moment on Ce is the spin alone, without the orbital moment, which opposes the spin and is usually larger."], "caution": "Some of these results are doubtful; see the notes after them.", "values": {"magnetic_order": "ferromagnetic", "kind_of_order_is_decided_in_this_method": false, "net_moment_μB_per_formula_unit": 0.82, "magnetisation_T": 0.13, "site_moments_μB": {"Ce": 0.75}, "spin_polarisation_at_fermi_level_percent": 82, "list_of_orders_from_another_structure_or_filling": [{"order": "spins opposed in all of the Ce–Ce pairs at 3.75 Å, half at 4.01 Å and half at 6.33 Å", "energy_meV_per_magnetic_atom": -27}, {"order": "spins opposed in all of the Ce–Ce pairs at 3.75 Å, half at 4.01 Å and all at 6.33 Å", "energy_meV_per_magnetic_atom": -27}, {"order": "spins opposed in all of the Ce–Ce pairs at 3.75 Å, half at 4.01 Å and none at 6.33 Å", "energy_meV_per_magnetic_atom": -26}, {"order": "spins opposed in none of the Ce–Ce pairs at 3.75 Å, half at 4.01 Å and half at 6.33 Å", "energy_meV_per_magnetic_atom": -15.7}, {"order": "parallel spins", "energy_meV_per_magnetic_atom": 0}]}, "structure": {"cell": {"a": 3.741, "b": 11.49, "c": 7.097}, "sites": [["Ce", "4c", 0, 0.2723, 0.25], ["Ti", "4a", 0, 0, 0], ["As", "4c", 0, 0.5447, 0.25], ["O", "8f", 0, 0.1626, 0.5537]], "relaxed_in": "r²SCAN", "starting_structure": "a calculated one from the Alexandria database"}, "ground_state": {"method": "r²SCAN", "program": "dft", "energy_above_hull_meV_per_atom": 0}, "notes_on_the_results": {"notes": ["By their coarse meshes of k-points, the list's energies can be several meV off.", "The magnetic order is undecided, since the lowest states are too close to rank with confidence. One of them has opposed spins and no net moment, and the values are for another.", "This is the lowest state found from ten collinear starts. The list's distances and energies, per Ce, are from rougher runs with fewer k-points, on the structure to which parallel spins first relaxed. With the two compared states relaxed and with the full k-points, the best other state (spins opposed in none of the pairs at 3.75 Å, all at 4.01 Å and all at 6.33 Å) lies 0.7 meV per Ce higher. The list leaves out further states, from +7.6 up.", "Parallel spins gain 37 meV per Ce by a distortion that changes the crystal's symmetry, to which an opposed order led, and the comparison allows for that. Much of that gain may come from another filling of the f orbitals, and not from the atoms' moves.", "The list is from before parallel spins gained 37 meV per Ce, so its differences hold much of that gain, and aren't couplings of the spins."]}}